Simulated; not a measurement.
{"formula": "NaBa3SbO6", "space_group": "R-3c", "property": "elastic stiffness", "method": {"name": "r²SCAN, from the stresses under strains of about 1% with the atoms relaxed, at 0 K", "program": "dft", "known_error": "In our tests of r²SCAN on semiconductors and insulators without moments, the bulk modulus was typically 6% from the measured one (167 crystals), and the shear modulus 4%, mostly too high (57)."}, "notes": ["The constants are the independent ones, in Voigt's notation, with x along a and y in the plane of a and b.", "The first three moduli are a polycrystal's, as Hill's means of Reuss's and Voigt's bounds, and they give the sound speeds and the Debye temperature. The hydrostatic bulk modulus is a single crystal's, in the limit of zero pressure. The minimum conductivity is Cahill's estimate of what vibrations alone would carry in the same solid fully disordered, at high temperature, and isn't the crystal's.", "An elastically stable crystal can still have unstable vibrations.", "The values leave out spin–orbit coupling.", "The remaining notes are on the crystal's structure and ground state.", "The gap in r²SCAN is typically 20 to 30% too narrow, by our tests."], "structure": {"cell": {"a": 10.283, "c": 11.958}, "sites": [["Na", "6a", 0, 0, 0.25], ["Ba", "18e", 0.3502, 0, 0.25], ["Sb", "6b", 0, 0, 0], ["O", "36f", 0.0176, 0.1677, 0.4012]], "relaxed_in": "r²SCAN", "starting_structure": "a calculated one from the Materials Project"}, "values": {"bulk_modulus_GPa": 90.4, "shear_modulus_GPa": 43.7, "young_modulus_GPa": 113, "poisson_ratio": 0.29, "elastically_stable": true, "elastic_constants_GPa": {"C11": 157, "C12": 73.4, "C13": 49.1, "C33": 158, "C44": 39.7, "C14": -3.2}, "density_g_per_cm3": 5.94, "hydrostatic_bulk_modulus_GPa": 90.2, "bulk_modulus_bounds_GPa": [90.2, 90.6], "shear_modulus_bounds_GPa": [43.1, 44.3], "universal_anisotropy_index": 0.14, "bulk_over_shear_modulus": 2.07, "young_moduli_along_x_y_z_GPa": [117, 117, 137], "linear_compressibilities_along_x_y_z_per_TPa": [3.45, 3.45, 4.18], "longitudinal_sound_speed_km_per_s": 5.0, "transverse_sound_speed_km_per_s": 2.71, "mean_sound_speed_km_per_s": 3.03, "debye_temperature_K": 353, "minimum_lattice_thermal_conductivity_W_per_m_K": 0.89}, "ground_state": {"method": "r²SCAN", "program": "dft", "energy_above_hull_meV_per_atom": 0, "magnetic_order": "none"}, "run_times": {"this_property": ["r²SCAN relaxation in a fixed cell for the elastic constants, 5 runs (22 atoms, 54 k-points): from 8 s (1 step) to 19 s (4 steps) on 16 vCPUs (AMD EPYC), summing to 78 s."]}}